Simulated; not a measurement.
{"formula": "Ti2Ni2InBi", "space_group": "I-42d", "property": "Raman spectrum", "method": {"name": "harmonic modes at Γ, from force constants, Born charges and Raman tensors by perturbation theory in r²SCAN, with Placzek's formula for a powder's areas at 532 nm and 300 K, off resonance", "program": "The DFT code, with our own scripts for the modes, their symmetries and their areas", "known_error": "In our tests on 40 insulators, half of 110 measured Raman lines were met within 1.4%, and nine in ten within 7%."}, "notes": ["Strongest means of largest area. Widths aren't calculated, and a narrow line may stand taller.", "Only a few kinds of bond are examined in naming a mode's motion, so it may also stretch others.", "The vibrations are calculated without spin–orbit coupling, which can shift them with such heavy atoms.", "Stability away from Γ wasn't calculated.", "The remaining notes are on the crystal's structure and ground state.", "Without spin–orbit coupling, the gap in r²SCAN of a compound of Pb, Bi or Po can be far wider than the real one, as it is in PbTe and Bi₂Te₃."], "caution": "Some of these results are doubtful; see the notes after them.", "values": {"lines_allowed_by_symmetry": 20, "strongest_line_cm-1": null, "strongest_line_percent_of_area": null, "strongest_line_efficiency_1e-9_per_cm_per_sr": null, "total_efficiency_1e-9_per_cm_per_sr": null, "lines": [{"frequency_cm-1": 83, "symmetry": "E", "area_percent_of_strongest": null, "kinetic_energy_and_motion": "Bi 76%"}, {"frequency_cm-1": 88, "symmetry": "E", "area_percent_of_strongest": null, "kinetic_energy_and_motion": "In 48%, Bi 22%, Ti 16%"}, {"frequency_cm-1": 93, "symmetry": "B1", "area_percent_of_strongest": null, "kinetic_energy_and_motion": "Bi 79%"}, {"frequency_cm-1": 106, "symmetry": "E", "area_percent_of_strongest": null, "kinetic_energy_and_motion": "In 57%, Bi 21%, Ti 19%"}, {"frequency_cm-1": 110, "symmetry": "B2", "area_percent_of_strongest": null, "kinetic_energy_and_motion": "Bi 45%, In 36%, Ni 16%"}, {"frequency_cm-1": 120, "symmetry": "B1", "area_percent_of_strongest": null, "kinetic_energy_and_motion": "In 70%"}, {"frequency_cm-1": 195, "symmetry": "E", "area_percent_of_strongest": null, "kinetic_energy_and_motion": "Ni 56%, Ti 42%"}, {"frequency_cm-1": 204, "symmetry": "E", "area_percent_of_strongest": null, "kinetic_energy_and_motion": "Ni 64%, Ti 29%; stretches Ni–Bi"}, {"frequency_cm-1": 206, "symmetry": "E", "area_percent_of_strongest": null, "kinetic_energy_and_motion": "Ti 33%, Ni 30%, In 26%"}, {"frequency_cm-1": 206, "symmetry": "A1", "area_percent_of_strongest": null, "kinetic_energy_and_motion": "Ni 81%, Ti 19%"}, {"frequency_cm-1": 207, "symmetry": "B2", "area_percent_of_strongest": null, "kinetic_energy_and_motion": "Ti 33%, Ni 29%, In 26%; stretches Ni–Bi"}, {"frequency_cm-1": 224, "symmetry": "A1", "area_percent_of_strongest": null, "kinetic_energy_and_motion": "Ti 81%, Ni 19%"}, {"frequency_cm-1": 228, "symmetry": "B1", "area_percent_of_strongest": null, "kinetic_energy_and_motion": "Ni 66%, Ti 21%; stretches Ni–Bi"}, {"frequency_cm-1": 233, "symmetry": "B2", "area_percent_of_strongest": null, "kinetic_energy_and_motion": "Ni 78%"}, {"frequency_cm-1": 234, "symmetry": "E", "area_percent_of_strongest": null, "kinetic_energy_and_motion": "Ni 47%, Ti 42%; stretches Ni–Bi"}, {"frequency_cm-1": 238, "symmetry": "E", "area_percent_of_strongest": null, "kinetic_energy_and_motion": "Ti 49%, Ni 27%, In 23%"}, {"frequency_cm-1": 240, "symmetry": "B2", "area_percent_of_strongest": null, "kinetic_energy_and_motion": "Ni 56%, Ti 37%; stretches Ni–Bi"}, {"frequency_cm-1": 244, "symmetry": "E", "area_percent_of_strongest": null, "kinetic_energy_and_motion": "Ti 65%, Ni 19%"}, {"frequency_cm-1": 250, "symmetry": "B1", "area_percent_of_strongest": null, "kinetic_energy_and_motion": "Ti 54%, In 26%, Ni 19%"}, {"frequency_cm-1": 251, "symmetry": "E", "area_percent_of_strongest": null, "kinetic_energy_and_motion": "Ti 80%"}], "optical_modes_by_where_symmetry_allows_them": {"Raman": "2A1 + 4B1", "Raman and infrared": "4B2 + 10E", "neither Raman nor infrared": "3A2"}, "mean_electronic_permittivity": 23.88}, "structure": {"cell": {"a": 5.971, "c": 11.973}, "sites": [["Ti", "8c", 0, 0, 0.2436], ["Ni", "8d", 0.2489, 0.25, 0.125], ["In", "4a", 0, 0, 0], ["Bi", "4b", 0, 0, 0.5]], "relaxed_in": "r²SCAN", "starting_structure": "a calculated one from the Open Quantum Materials Database"}, "ground_state": {"method": "r²SCAN", "program": "dft", "energy_above_hull_meV_per_atom": 0, "magnetic_order": "none"}, "notes_on_the_results": {"notes": ["In r²SCAN the least direct gap is only 0.47 eV, under our limit of 0.7 eV, below which a response of third order depends strongly on the gap, and may not be converged. So the lines' areas are unsettled, and nothing that rests on them counts as a value.", "By the unsettled areas, the line of largest area, at 224 cm⁻¹ and of symmetry A1, has an efficiency of 3626 × 10⁻⁹ per cm and steradian, and 16% of the area of all the transverse lines. Together, they have 22555 × 10⁻⁹ per cm and steradian.", "The line at 206 cm⁻¹ is 82% as strong as the strongest, so a small error could make them change places.", "In the vibration at 224 cm⁻¹, with the largest move of an atom taken as 0.1 Å, the first-order changes of length include −0.03 to +0.03 Å for Ti–Ni (2.54 to 2.64 Å long), +0.03 Å for Ni–In (2.58 Å long) and −0.03 Å for Ni–Bi (2.59 Å long).", "With a least direct gap of only 0.47 eV in r²SCAN, the Raman strengths are rough, and in our test a gap of 1.2 eV gave ZnO the wrong strongest line. They grow fast as a gap narrows, so any error in the gap shows in them, and a laser of 2.33 eV that is near the real gap, or above it, gives other strengths, by resonance.", "Polar modes are given at their transverse frequencies, with only the Raman area that is scattered within about 15 cm⁻¹ of those. Their longitudinal and oblique waves scatter at other frequencies, up to 274 cm⁻¹, and are left out of the lines, the total and the shares."]}, "run_times": {"this_property": ["r²SCAN DFPT Γ-point phonons, permittivity and Born charges with their ground state (12 atoms, 200 k-points, further k-points of its own for the field's response): 2.5 min on 16 vCPUs (Intel Xeon).", "r²SCAN DFPT Raman tensors and χ⁽²⁾ with their ground state (12 atoms, 4×4×4 k-mesh, 7×7×7 k-mesh for the density and further k-points of its own for the field's response): 8.7 min on 16 vCPUs (Intel Xeon).", "Together these used 3.0 vCPU-hours."]}}